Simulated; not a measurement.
{"formula": "CaCuN", "space_group": "P4_2/mmc", "property": "dielectric response", "method": {"name": "r²SCAN perturbation theory, at 0 K", "program": "dft", "known_error": "In our tests against measurements, in r²SCAN, electronic permittivities over 5, in transition metals' compounds, were typically 16% too high (12 crystals), and static ones under 20 in those compounds were 13% off (10, mostly measured at room temperature)."}, "notes": ["In our tests on crystals that have gaps under 1.5 eV and no Pb or Bi, the electronic permittivity was up to 40% off.", "Our six compounds of Cu had electronic permittivities 15 to 38% too high.", "The indices and the reflectance, at normal incidence, hold well below the gap and above the vibrations, and the polarisability is by Clausius and Mossotti's relation. A single permittivity is a mean over directions, and the single index and the reflectance follow from the mean electronic permittivity. The principal indices are listed lowest first, and the birefringence is their spread.", "Tensors have x along a and y in the plane of a and b, and a Born tensor is that of the atom at its site's listed position, with a row for each direction of the field.", "The listed frequencies are harmonic, at Γ and transverse, with each degenerate set given once. Stability away from Γ wasn't calculated."], "caution": "Some of these results are doubtful; see the notes after them.", "values": {"static_permittivity": 16.8, "electronic_permittivity": 10.5, "ionic_permittivity": 6.32, "refractive_index": 3.23, "principal_refractive_indices": [2.74, 3.455, 3.455], "birefringence": 0.715, "reflectance_below_the_gap": 0.278, "electronic_polarisability_Å3_per_formula_unit": 8.23, "static_permittivity_tensor": [[19.0, 0, 0], [0, 19.0, 0], [0, 0, 12.4]], "electronic_permittivity_tensor": [[11.9, 0, 0], [0, 11.9, 0], [0, 0, 7.51]], "born_charges_e": [{"site": "Ca", "mean": 2.44, "tensor": [[2.41, 0, 0], [0, 2.41, 0], [0, 0, 2.51]]}, {"site": "Cu", "mean": 0.28, "tensor": [[2.64, 0, 0], [0, -1.02, 0], [0, 0, -0.76]]}, {"site": "N", "mean": -2.73, "tensor": [[-5.03, 0, 0], [0, -1.41, 0], [0, 0, -1.75]]}], "infrared_active_frequencies_cm-1": [115, 159, 164, 306, 311, 726], "permittivity_that_each_adds": [0.13, 0.29, 1.9, 1.38, 1.35, 1.27], "other_optical_frequencies_cm-1": [75, 181, 307, 317], "highest_polar_longitudinal_frequency_cm-1": 784}, "structure": {"cell": {"a": 3.667, "c": 6.755}, "sites": [["Ca", "2e", 0, 0, 0.25], ["Cu", "2b", 0.5, 0.5, 0], ["N", "2c", 0, 0.5, 0]], "relaxed_in": "r²SCAN", "starting_structure": "a calculated one from the Alexandria database"}, "ground_state": {"method": "r²SCAN", "program": "dft", "energy_above_hull_meV_per_atom": 0, "magnetic_order": "none"}, "notes_on_the_results": {"notes": ["The k-mesh may be coarse for the vibrations. It wasn't refined further, since a small error in their forces would change the static permittivity by under 4%.", "The least direct gap is only 0.51 eV in r²SCAN, whose gaps are usually too narrow, so the electronic permittivity and the figures that grow with it may be too large. In our tests r²SCAN's ε∞ was 7% above measurement in GaAs, but 29% in Cu₂O, whose band edge has d states.", "Of the 6.32 that the ions add to the mean permittivity, 1.90 comes from the vibration at 164 cm⁻¹ (kinetic energy 42% Ca, 35% Cu and 23% N), 1.38 from that at 306 cm⁻¹ (75% N and 24% Ca) and 1.35 from that at 311 cm⁻¹ (74% N and 26% Ca). The lowest vibration that adds 0.1 or more is at 115 cm⁻¹ (92% Cu), and adds 0.13. The polar vibrations' mean frequency, weighted by what each adds and taken over inverse squares, is 227 cm⁻¹.", "The lowest optical vibration's kinetic energy is 99% Cu, and the highest one's 82% N and 18% Cu.", "The structure's symmetry forbids piezoelectricity.", "The remaining notes are on the crystal's structure and ground state.", "In r²SCAN, a gap as narrow as this crystal's is often half the real one, or less."]}, "run_times": {"this_property": ["r²SCAN DFPT Γ-point phonons, permittivity and Born charges with their ground state (6 atoms, 392 k-points, 1,280-point k-mesh for the density and further k-points of its own for the field's response): 87 s on 4 vCPUs (AMD EPYC 9R45)."]}}